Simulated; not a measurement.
{"formula": "SnWF5", "space_group": "C2/c", "property": "relaxed structure and formation energy", "method": {"name": "r²SCAN+U (U = 3 eV on W)", "program": "dft", "known_error": "On oxides and halides with a U in our tests, it missed measured formation enthalpies by 0.03 eV per atom and volumes by 1% on average. Its competing phases and elements may have used any of our builds. Put on one zero, their energies agreed within 0.13 meV per atom in nine of ten, but about one magnetic run in fifty ended in another state."}, "notes": ["The values with spin–orbit coupling rest on a further run, with no atom moved and the spins started along c. All the others leave it out.", "The hull is built from a list of measured and predicted phases of these elements, in the same method. Most of those were relaxed by a learned potential and then loosely by DFT, which in a few left the potential's cell as it was.", "The energies of the metals with a U, and of O₂, F₂ and Cl₂, each have a shift that is fitted to measured formation enthalpies.", "In our tests on fluorides of Cr and Co, the method favoured the metal's higher valence by about 0.2 eV per metal atom, which bears on the energy above the hull.", "A label such as F1 counts that element's sites, in the structure's order.", "The formation energy is relative to grey Sn, W's fitted energy and F₂'s fitted energy.", "Our list of phases has no other structure of this formula, so none was compared.", "Its gap is called direct or indirect in the zone of the magnetic cell, which is twice as large as the crystal's primitive cell and folds its bands.", "The formation energy isn't corrected for spin–orbit coupling.", "The gap in r²SCAN+U may be too narrow, but a U on Mo or W can also open a gap in a crystal that is really a metal.", "The magnetic orders were compared without spin–orbit coupling, which is strong on W, and can change which is lowest.", "r²SCAN+U can choose the wrong magnetic order, or give one to a crystal that really has none."], "caution": "Some of these results are doubtful; see the notes after them.", "values": {"formation_energy_eV_per_atom": -2.439, "energy_above_hull_meV_per_atom": 25, "band_gap_eV": 3.06, "gap_is_direct": false, "least_direct_gap_eV": 3.13, "density_g_per_cm3": 6.23, "volume_Å3_per_atom": 15.13, "magnetic_order": "antiferromagnetic", "kind_of_order_is_decided_in_this_method": true, "net_moment_μB_per_formula_unit": 0.0, "band_gap_with_spin_orbit_eV": 3.01, "dimensions_of_bonding": 3, "is_polar": false, "nearest_neighbours_Å": {"W–F": 2.07, "Sn–F": 2.16}, "neighbours": {"Sn": "4 F (2 at 2.16 and 2 at 2.33 Å) [SnF₄, all to one side, with angles of 76, 79, 92 and 169°]", "W": "6 F (2 at 2.07 and 4 at 2.09 Å) [WF₆ octahedron, angles 85 to 95°]", "F1": "2 W at 2.09 Å (137° apart)", "F2": "1 W at 2.09 Å and 1 Sn at 2.16 Å (W–F–Sn 138°)", "F3": "1 W at 2.07 Å and 1 Sn at 2.33 Å (W–F–Sn 125°)"}, "shortest_distances_of_other_pairs_Å": {"W–W": 3.89, "Sn–W": 3.92, "Sn–Sn": 3.93}, "lowest_mixture_of_other_formulas": [{"formula": "Sn3F8", "space_group": "P2_1/c", "share_of_atoms": 0.524, "formation_energy_eV_per_atom": -2.589, "structure_is_from": "the Materials Project"}, {"formula": "WF3", "space_group": "R-3c", "share_of_atoms": 0.444, "formation_energy_eV_per_atom": -2.493, "structure_is_from": "our own calculations"}, {"formula": "W", "share_of_atoms": 0.032}], "energy_above_that_mixture_meV_per_atom": 25}, "structure": {"cell": {"a": 7.328, "b": 7.506, "c": 7.778, "beta": 97.89}, "sites": [["Sn", "4e", 0, 0.4608, 0.25], ["W", "4a", 0, 0, 0], ["F", "4e", 0, 0.8979, 0.25], ["F", "8f", 0.1036, 0.2346, 0.1218], ["F", "8f", 0.2745, 0.0698, 0.5091]], "relaxed_in": "r²SCAN+U (U = 3 eV on W)", "before_relaxation": {"source": "a calculated one from the Alexandria database", "space_group": "C2/c", "cell": {"a": 9.099, "b": 7.307, "c": 8.218, "beta": 110.49}, "sites": [["Sn", "4e", 0, 0.4957, 0.25], ["W", "4a", 0, 0, 0], ["F", "4e", 0, 0.9218, 0.25], ["F", "8f", 0.0388, 0.2797, 0.0809], ["F", "8f", 0.242, 0.054, 0.5879]]}}, "notes_on_the_results": {"notes": ["DFT reaches this structure both by itself and after a learned potential has taken the relaxation's first steps. No distortion of lower symmetry was looked for, except any that an order of spins or orbitals brings, so the crystal may be unstable against one.", "The crystal's relaxation moved far from the starting structure.", "Through its 4 F, Sn shares corners with 4 W. Through its 6 F, W shares corners with 4 Sn and 2 W (W–F–W 137°).", "The lowest calculated mixture of competing phases rests on the fitted energy of W, with which that metal's compounds are usually off by 0.1 eV for each of its atoms, and seldom by over 0.3. Alloys and other metal-rich compounds of W are left out in r²SCAN+U, and one of them might lower the mixture.", "Occupations of the d shells' natural orbitals, out of 1 for each spin, with U = 3 eV on W: W, majority 0.99 × 3, 0.22, 0.20 and minority 0.19, 0.18, 0.09, 0.08, 0.07."]}, "run_times": {"relaxation_and_ground_state": ["The learned potential PET-MAD, first guess at the structure, which DFT may not use (14 atoms): 17 s on 4 vCPUs (AMD EPYC).", "r²SCAN+U single point, 9 runs (14 atoms): from 11 s (45 k-points, light settings) to 18 s (45 k-points, spin-polarised, light settings) on 4 vCPUs (AMD EPYC), summing to 2.3 min.", "r²SCAN+U single point, 14 runs (spin-polarised): from 7 s (28 atoms, 24 k-points, light settings) to 21 s (28 atoms, 64 k-points, light settings) on 16 vCPUs (AMD EPYC), summing to 3.1 min.", "r²SCAN+U relaxation, 5 runs (14 atoms, spin-polarised): from 7 s (30 k-points, 2 steps) to 58 s (96 k-points, 15 steps) on 16 vCPUs (AMD EPYC), summing to 2.2 min.", "r²SCAN+U single point with band energies, 4 runs (28 atoms, spin-polarised): from 15 s (3×3×3 k-mesh, bands at 14 k-points) to 39 s (90 k-points, bands at 22 k-points) on 16 vCPUs (AMD EPYC), summing to 2.0 min.", "r²SCAN+U+SOC single point with band energies (28 atoms, 3×3×3 k-mesh, bands at 14 k-points): 3.1 min on 16 vCPUs (AMD EPYC).", "Together these used 2.9 vCPU-hours."]}}